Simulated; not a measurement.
{"formula": "RuSbO4", "space_group": "I4_1md", "property": "band gap", "method": {"name": "HSE06, without phonons or spin–orbit coupling", "program": "dft", "known_error": "In our one test on a magnet of a 4d or 5d metal HSE06's gap was about 2 eV wider than the measured one, and in 44 magnetic insulators of 3d metals it missed by 0.7 eV on average."}, "notes": ["Spin–orbit coupling, which is left out, may change this gap.", "An atomic sphere holds only a third to three quarters of a 4d or 5d ion's spin.", "Coordinates of k are in the reciprocal axes of the conventional cell.", "The remaining notes are on the crystal's structure and ground state.", "The magnetic orders were compared without spin–orbit coupling, which is strong on Ru, and can change which is lowest.", "r²SCAN can choose the wrong magnetic order, or give one to a crystal that really has none."], "caution": "Some of these results are doubtful; see the notes after them.", "structure": {"cell": {"a": 6.551, "c": 6.303}, "sites": [["Ru", "4a", 0, 0, 0], ["Sb", "4a", 0, 0, 0.4913], ["O", "8b", 0, 0.1923, 0.7377], ["O", "8b", 0, 0.1953, 0.248]], "relaxed_in": "r²SCAN", "starting_structure": "a calculated one from the Alexandria database"}, "values": {"band_gap_eV": 1.38, "gap_type": "indirect", "valence_top_at": "zone-boundary point k = (0.5, 0.5, 0)", "conduction_bottom_at": "Γ", "least_direct_gap_eV": 1.92, "least_direct_gap_at": "Γ", "band_gap_with_spin_orbit_eV": null, "sizes_of_the_largest_moments_within_atomic_spheres_μB": {"Ru": 0.62}}, "ground_state": {"method": "r²SCAN", "program": "dft", "energy_above_hull_meV_per_atom": 0, "band_gap_eV": 0.39, "band_gap_with_spin_orbit_eV": 0.35, "magnetic_order": "antiferromagnetic"}, "notes_on_the_results": {"notes": ["HSE06 can hold up moments and open a false gap in a compound of a 4d or 5d metal that is really a metal, as many ruthenates and molybdates are.", "HSE06 with spin–orbit coupling isn't set up here for magnets. The change that the coupling makes in r²SCAN would leave a gap of 1.35 eV, but what it does to this partly filled shell there needn't hold in HSE06."]}, "run_times": {"this_property": ["HSE06 single point with band energies (12 atoms, 4×4×4 k-mesh, bands at 1 k-point, spin-polarised): 42 s on 16 vCPUs (AMD EPYC)."]}}